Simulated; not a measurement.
{"formula": "CaHAsO4·H2O", "space_group": "Pbcn", "property": "point defect", "of": {"defect": "F on O's site", "site": ["O", "8d", 0.1074, 0.0051, 0.6595]}, "method": {"name": "HSE06 supercell at one k-point, with the atoms held where r²SCAN+rVV10 left them after a search in PBEsol, and corrected for its size", "program": "VASP 6.6.1, with our DFT code for the band gap and the permittivities, and pydefect 0.10.1 for the correction"}, "notes": ["Only the nearest neighbours are listed, so longer bonds may be left out.", "The remaining notes are on the crystal's structure and ground state.", "The gap in r²SCAN+rVV10 is typically 20 to 30% too narrow, by our tests."], "caution": "Some of these results are doubtful; see the notes after them.", "values": {"host_band_gap_eV": 6.28, "stable_charges": [1, -1], "transition_levels": [{"charges": "+1/-1", "above_valence_band_eV": 3.91, "below_conduction_band_eV": 2.36}]}, "structure": {"cell": {"a": 6.877, "b": 7.885, "c": 15.766}, "sites": [["Ca", "8d", 0.1238, 0.1844, 0.0459], ["H", "8d", 0.0841, 0.1254, 0.6498], ["H", "8d", 0.172, 0.0126, 0.2137], ["H", "8d", 0.1857, 0.236, 0.3118], ["As", "8d", 0.1258, 0.4393, 0.8875], ["O", "8d", 0.0438, 0.303, 0.577], ["O", "8d", 0.0448, 0.3677, 0.364], ["O", "8d", 0.1074, 0.0051, 0.6595], ["O", "8d", 0.2037, 0.0626, 0.465], ["O", "8d", 0.2181, 0.3533, 0.7943]], "relaxed_in": "r²SCAN+rVV10", "starting_structure": "a measured one from the Crystallography Open Database"}, "ground_state": {"method": "r²SCAN+rVV10", "program": "our DFT code", "energy_above_hull_meV_per_atom": 5, "magnetic_order": "none"}, "notes_on_the_results": {"notes": ["Charges from +1 to −1 were calculated, in a supercell of 160 atoms whose images lie 10.5 Å apart. There, at one mean-value k-point, away from Γ, VASP relaxed 13 defect structures with PBEsol, and then, with r²SCAN+rVV10, the best at each charge that the defect held. A relaxation stops, often at its first step in the second functional, once it is predicted to gain under 4 meV more in the first or 8 meV in the second, and that gain is counted. One that runs out of steps may have up to 50 meV left. The size correction (after Kumagai and Oba) uses a static permittivity of 6.5 to 8.1 by axis. Of three sites it is on the one that is lowest at a charge of +1, by 0.57 and 0.74 eV in PBEsol. Its other charges were started only there, and on another site its levels may differ. Of the five sites that O has, only three were calculated.", "VASP then ran HSE06 on three of the defect's structures and on the perfect cell, with the atoms held. Those are the states that were stable in r²SCAN or might become so, and the hybrid hasn't tested any other charge. The valence-band top is the perfect cell's highest level, moved by r²SCAN's step from its k-point to the true top, and the gap of 6.3 eV is HSE06's by our DFT code.", "As the Fermi level rises through the gap, the defect's charge goes from +1 to −1. (+1/−1) lies 3.91 eV above the valence-band top and 2.36 eV below the conduction-band bottom. It takes more than one electron at once (negative U), and there the charge 0 lies 0.83 eV higher.", "Counting from the valence-band top, the study from r²SCAN+rVV10's energies, in the same gap, has (+1/−1) at 3.74 eV.", "At a charge of +1, it has 1 H at 1.31 Å, where O had 2 H at 0.97 Å (of which 1 H is now 1.65 Å away), and 2 H atoms have moved 0.6 to 0.7 Å away from the defect's site. At a charge of −1, it has 1 H at 1.07 Å, where O had 2 H at 0.97 Å (of which 1 H is now 2.02 Å away), and lies 0.4 Å off the site, and one O atom has moved 1.6 Å off its site.", "At a charge of −1, HSE06 leaves a force of 0.8 eV/Å, net of any in the perfect cell, on an atom, so that state might gain up to some tenths of an eV by relaxing.", "HSE06 often makes so wide a gap too narrow, by a few tenths of an eV or, in the widest, by over 2 eV, so levels may lie further from one edge or both than is given, and one just inside the true gap may be missed."], "on_the_method": {"known_error": "Twenty donors' levels were 0.13 eV from measured ones on average, but the eight deeper than 0.1 eV were 0.3 off and the worst 1.2."}}, "run_times": {"this_property": ["Our DFT code, r²SCAN single point, 2 runs (80 atoms): 17 s (12 k-points) and 28 s (48 k-points) on 16 vCPUs (AMD EPYC).", "Our DFT code, r²SCAN single point with band energies, 3 runs (80 atoms): from 13 s (30 k-points, bands at 4 k-points) to 34 s (12 k-points, bands at 22 k-points) on 16 vCPUs (AMD EPYC), summing to 66 s.", "Our DFT code, HSE06 single point with band energies (80 atoms, 8 k-points, bands at 1 k-point): 3.0 min on 32 vCPUs (AMD EPYC).", "Our DFT code, r²SCAN DFPT Γ-point phonons, permittivity and Born charges with their ground state (80 atoms, 12 k-points, further k-points of its own for the field's response): 3.4 min on 16 vCPUs (AMD EPYC).", "pydefect, finite-size charge corrections, 18 runs: 2 to 3 s each on 4 vCPUs, summing to 41 s.", "Its runs, timed or not, include those on the perfect crystal, and the semilocal search for the defect's structures."]}}